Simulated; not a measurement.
{"formula": "CaNiIn5", "space_group": "P4/mmm", "property": "Bader charges", "method": {"name": "r²SCAN, with Bader's analysis of the density", "program": "our DFT code", "known_error": "In our tests on over 100 crystals, our DFT code's and VASP's mean charges of an element differed by 0.01 e in the median, and by about 0.3 e at most, in perchlorates, where our DFT code's match a calculation with all the electrons."}, "notes": ["Sites are numbered by element in the order of the structure's list, and are given only where an element's atoms differ by 0.05 e or more.", "A Bader charge is not an oxidation state: in a salt it's usually smaller, and in an alloy it also counts how the atoms share the space.", "Our own script averages the atoms' charges, and gives any maximum of the density on a bond between two like atoms of a non-metal or metalloid to those atoms.", "Electrons between the atoms, as in an electride, count as an atom's unless the density has a maximum there."], "values": {"mean_charges_e": {"Ca": 1.27, "Ni": -0.53, "In": -0.15}, "charges_of_unlike_sites_e": {"In1": -0.46, "In2": -0.07}, "mean_basin_volumes_Å3": {"Ca": 13.9, "Ni": 16.5, "In": 25.7}}, "structure": {"cell": {"a": 4.607, "c": 7.479}, "sites": [["Ca", "1a", 0, 0, 0], ["Ni", "1b", 0, 0, 0.5], ["In", "1c", 0.5, 0.5, 0], ["In", "4i", 0, 0.5, 0.3052]], "relaxed_in": "r²SCAN", "starting_structure": "a calculated one from the Alexandria database"}, "ground_state": {"method": "r²SCAN", "program": "our DFT code", "energy_above_hull_meV_per_atom": 18, "magnetic_order": "none"}, "run_times": {"this_property": ["Our DFT code, r²SCAN single point with Bader charges (7 atoms, 576 k-points): 21 s on 4 vCPUs (AMD EPYC)."]}}